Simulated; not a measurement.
{"formula": "Fe2O3", "space_group": "R-3c", "property": "surface energy and band edges", "of": {"face": "(0 0 0 1)", "termination": "Fe, with 3 O at 0.85 Å beneath it as cut"}, "method": {"name": "r²SCAN+U (U = 2.5 eV on Fe) on a slab, with HSE06 for the band edges that are marked so", "program": "dft", "known_error": "Magnets with a gap are untested, and on ten faces of other crystals ionisation energies were on average 0.8 eV too low in r²SCAN and 0.4 eV off in HSE06, and up to 1.7 and 1.1 too low. No slab in those tests had a U."}, "notes": ["The slab was started in the crystal's magnetic order, and no other was tried at the face.", "The band edges are the crystal's own, and leave out the face's states in the gap.", "The moments are sizes, for each element's outermost atoms, however deep those lie. Each is within a sphere whose radius is about 0.4 of its atom's shortest bond, so a change in that bond at the face changes the value by that alone.", "The cut breaks 27.2 Fe–O (2.12 Å) bonds per nm², for the two new faces together.", "With a U, the d or f electrons at a face may have several states, and no other was sought.", "The slab is bare and stoichiometric. A learned potential (PET-OMat) chose its cut and starting positions, from which r²SCAN+U relaxed it, with its middle held. A reconstruction may have been missed.", "The remaining notes are on the crystal's structure and ground state.", "In our tests on oxides, the gap in r²SCAN with a U missed measured ones by 0.5 eV on average, and was about as often too wide as too narrow.", "r²SCAN+U can choose the wrong magnetic order, or give one to a crystal that really has none."], "structure": {"cell": {"a": 5.048, "c": 13.784}, "sites": [["Fe", "12c", 0, 0, 0.145], ["O", "18e", 0.3055, 0, 0.25]], "relaxed_in": "r²SCAN+U (U = 2.5 eV on Fe)", "starting_structure": "a measured one from the Crystallography Open Database", "slab": {"atoms": 50, "thickness_A": 23.0, "surface_cell": {"a": 5.05, "b": 5.05, "gamma": 120.0}}}, "values": {"surface_energy_J_per_m2": 1.4, "ionisation_energy_eV": 5.38, "electron_affinity_eV": 2.93, "ionisation_energy_hse06_eV": 6.01, "electron_affinity_hse06_eV": 2.59, "gap_at_face_eV": 1.77, "filled_surface_states_above_valence_top_eV": 0.23, "empty_surface_states_below_conduction_bottom_eV": 0.44, "tensile_surface_stress_averaged_over_directions_N_per_m": -2.2, "outer_atoms_move_out_from_slab_middle_A": {"Fe": -0.57}, "moment_within_spheres_of_topmost_atoms_μB": {"Fe": 3.54}, "their_moment_within_spheres_in_the_crystal_μB": {"Fe": 3.89}}, "measured": ["The measured ionisation energy is 6.6 eV, by photoelectron spectroscopy, on a film (Lohaus et al., Nature Communications, 2018).", "A measured value depends on the face, and on how clean and flat the surface was.", "Measured on Fe2O3 (α, R-3c): electron affinity 4.5 eV.", "Measured on Fe2O3 (hematite (alpha, corundum type), R-3c): ionisation energy 6.6 eV (film, photoelectron spectroscopy).", "Measured on Fe2O3 (R-3c): mean surface energy 1.35 J/m² (300 K).", "Measured on Fe2O3 (haematite, R-3c): mean surface energy 1.357 J/m² (surface free energy in vacuo).", "Measured on Fe2O3 (R-3c): mean surface energy 1.357 J/m²."], "ground_state": {"method": "r²SCAN+U", "program": "dft", "energy_above_hull_meV_per_atom": 0, "magnetic_order": "antiferromagnetic"}, "run_times": {"this_property": ["The learned potential PET-OMat, first guess at the structure, which DFT may not use (10 atoms): 11 s on 4 vCPUs (Intel Xeon).", "The learned potential PET-OMat, screening and relaxations of candidate slabs, 3 runs (at most 96 atoms): from 41 s (1 face) to 2.3 min (13 faces) on 16 vCPUs (Intel Xeon), summing to 3.7 min.", "r²SCAN+U relaxation in a fixed cell, 6 runs (spin-polarised, cell with vacuum): from 52 s (30 atoms, 16 k-points, 7 steps) to 3.5 min (50 atoms, 12 k-points, 5 steps) on 16 vCPUs, summing to 12 min.", "r²SCAN+U single point, 7 runs (spin-polarised, cell with vacuum): from 13 s (30 atoms, 9 k-points) to 1.8 min (50 atoms, 16 k-points) on 16 vCPUs, summing to 5.6 min.", "r²SCAN+U single point, 5 runs (spin-polarised): from 33 s (10 atoms, 96 k-points) to 98 s (30 atoms, 16 k-points, cell with vacuum) on 4 vCPUs, summing to 4.4 min.", "r²SCAN+U single point with band energies, 3 runs (50 atoms, 16 k-points, spin-polarised, cell with vacuum): from 65 s (bands at 14 k-points) to 2.4 min (bands at 38 k-points) on 16 vCPUs (AMD EPYC), summing to 5.8 min.", "r²SCAN+U single point with band energies (10 atoms, 4×4×4 k-mesh, bands at 1 k-point, spin-polarised): 10 s on 4 vCPUs (AMD EPYC).", "HSE06 single point with band energies (10 atoms, 4×4×4 k-mesh, bands at 3 k-points, spin-polarised): 45 s on 16 vCPUs (Intel Xeon).", "HSE06 single point, 3 runs (30 atoms, 9 k-points, spin-polarised, cell with vacuum): 6.3 to 15 min each on 16 vCPUs, summing to 29 min.", "Together these used 16 vCPU-hours.", "These runs were for 3 cuts of its faces together."]}}